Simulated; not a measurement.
{"formula": "HfTiFe2Co2Al2", "space_group": "P-4m2", "property": "band gap under pressure", "method": {"name": "r²SCAN, from cells of slightly less and more volume with the shape and atoms relaxed, at 0 K", "program": "dft", "known_error": "In our tests of r²SCAN on nine mostly stiff crystals without moments, the gap's dE/d ln V was on average 1.0 eV from the measured one and its dE/dP 7 meV per GPa, though a soft crystal's error per GPa can be many times that."}, "notes": ["The slopes leave out spin–orbit coupling, which can change them.", "The remaining notes are on the crystal's structure and ground state.", "r²SCAN puts the magnetic metals Cr, Fe and Co too low in energy beside many of their compounds, so one that has been made can seem unstable, most of all where that element is among its competing phases.", "In an intermetallic compound, boride, carbide or silicide of a transition metal, the gap in r²SCAN can be too wide as well as too narrow."], "caution": "Some of these results are doubtful; see the notes after them.", "structure": {"cell": {"a": 4.146, "c": 5.877}, "sites": [["Hf", "1a", 0, 0, 0], ["Ti", "1c", 0.5, 0.5, 0.5], ["Fe", "2g", 0, 0.5, 0.2602], ["Co", "2g", 0, 0.5, 0.7412], ["Al", "1b", 0.5, 0.5, 0], ["Al", "1d", 0, 0, 0.5]], "relaxed_in": "r²SCAN", "starting_structure": "a calculated one from the Open Quantum Materials Database"}, "values": {"gap_slope_with_pressure_meV_per_GPa": 3.3, "gap_slope_with_log_volume_eV": -0.66, "least_direct_gap_slope_with_log_volume_eV": -0.67, "hydrostatic_bulk_modulus_GPa": 199}, "ground_state": {"method": "r²SCAN", "program": "dft", "energy_above_hull_meV_per_atom": 56, "band_gap_eV": 0.41, "band_gap_with_spin_orbit_eV": 0.4, "magnetic_order": "none"}, "notes_on_the_results": {"notes": ["With 2% less and more volume (steps of 0.02 in ln V), and the shape and atoms relaxed, the pressure changes by +4.15 and −3.81 GPa, which is a bulk modulus of 199 GPa. Each 1% of volume changes a by 0.33% and c by 0.33%.", "The r²SCAN gap changes by +13 meV when squeezed and by −13 meV when stretched, so dE/d ln V is −0.66 eV and dE/dP is 3.3 meV per GPa.", "The gap stays direct, so the least direct gap has nearly the same slope.", "A slope of under 1 eV in the volume is within the method's error, so even its sign is unsure."]}, "run_times": {"this_property": ["r²SCAN relaxation in a fixed cell, 5 runs (8 atoms, 392 k-points): from 15 s (1 step) to 23 s (3 steps) on 4 vCPUs (AMD EPYC), summing to 94 s.", "r²SCAN single point with band energies, 3 runs (8 atoms, 216 k-points, bands at 65 k-points): 13 to 14 s each on 4 vCPUs (AMD EPYC), summing to 41 s.", "Together these used 9.0 vCPU-minutes."]}}